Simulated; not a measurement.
{"formula": "La2O2Te", "space_group": "P6_3/mmc", "property": "relaxed structure and formation energy", "method": {"name": "r²SCAN", "program": "dft", "known_error": "On oxides and halides in our tests, it missed measured formation enthalpies by 0.07 eV per atom and volumes by 1% on average. Its competing phases and elements may have used any of our builds. Put on one zero, their energies agreed within 0.13 meV per atom in nine of ten, but about one magnetic run in fifty ended in another state."}, "notes": ["A learned potential took the relaxation's first steps, and DFT finished it. No distortion of lower symmetry was looked for, except any that an order of spins or orbitals brings, so the crystal may be unstable against one.", "The values with spin–orbit coupling rest on a further run, with no atom moved. All the others leave it out.", "The hull is built from a list of measured and predicted phases of these elements, in the same method. Most of those were relaxed by a learned potential and then loosely by DFT, which in a few left the potential's cell as it was.", "The formation energy is relative to double hcp La, O₂ molecules and trigonal Te.", "The gap in r²SCAN is typically 20 to 30% too narrow, by our tests.", "With spin–orbit coupling a gap in r²SCAN is usually too narrow, so it needn't be nearer the real one than the gap without."], "values": {"formation_energy_eV_per_atom": -3.187, "energy_above_hull_meV_per_atom": 115, "cohesive_energy_eV_per_atom": 6.35, "band_gap_eV": 1.42, "gap_is_direct": true, "least_direct_gap_eV": 1.42, "density_g_per_cm3": 6.39, "volume_Å3_per_atom": 22.72, "magnetic_order": "none", "formation_energy_with_spin_orbit_eV_per_atom": -3.185, "band_gap_with_spin_orbit_eV": 1.17, "least_direct_gap_with_spin_orbit_eV": 1.17, "dimensions_of_bonding": 3, "is_polar": false, "nearest_neighbours_Å": {"La–O": 2.39, "La–Te": 3.33}, "neighbours": {"La": "4 O (1 at 2.39 and 3 at 2.47 Å) and 3 Te at 3.33 Å", "O": "4 La (1 at 2.39 and 3 at 2.47 Å)", "Te": "6 La at 3.33 Å"}, "shortest_distances_of_other_pairs_Å": {"La–La": 3.84}, "lowest_mixture_of_other_formulas": [{"formula": "La2O3", "space_group": "P-3m1", "share_of_atoms": 0.667, "formation_energy_eV_per_atom": -3.683, "structure_is_from": "the Materials Project"}, {"formula": "La2Te3", "space_group": "Pnma", "share_of_atoms": 0.333, "formation_energy_eV_per_atom": -1.886, "structure_is_by_analogy": true}], "energy_above_that_mixture_meV_per_atom": -103}, "measured": ["Measured on La2TeO2 (I4/mmm): volume 22.26 Å³/atom (diffraction).", "Measured on La2TeO2 (I4/mmm): volume 22.13 Å³/atom (diffraction)."], "structure": {"cell": {"a": 4.151, "c": 15.225}, "sites": [["La", "4f", "1/3", "2/3", 0.0985], ["O", "4f", "1/3", "2/3", 0.5585], ["Te", "2b", 0, 0, 0.25]], "relaxed_in": "r²SCAN", "before_relaxation": {"source": "a guess, made by putting other elements into another crystal's structure, and relaxing or resizing it with learned potentials", "space_group": "P6_3/mmc", "cell": {"a": 4.116, "c": 15.277}, "sites": [["La", "4f", "1/3", "2/3", 0.0983], ["O", "4f", "1/3", "2/3", 0.5589], ["Te", "2b", 0, 0, 0.25]]}}, "notes_on_the_results": {"notes": ["Through its 4 O and 3 Te, La shares a face with 1 La, edges with 9 La, and corners with 6 La.", "The crystal lies 115 meV per atom above another structure of this formula, a measured one (COD 1522145) in space group I4/mmm. That structure has a formation energy of −3.302 eV per atom and 22.5 Å³ per atom, and is listed with 5 atoms in its primitive cell. On its own mesh of k-points, that structure's gap is 2.5 eV in r²SCAN.", "The relaxed crystal is itself among the listed phases, one built by analogy with a form of Tm₂O₂Te.", "No moments survive from a start with parallel spins.", "The band gap is direct, at Γ."]}, "run_times": {"relaxation_and_ground_state": ["The learned potential PET-MAD, first guess at the structure, which DFT may not use (10 atoms): 18 s on 4 vCPUs (AMD EPYC).", "r²SCAN single point, 3 runs (10 atoms): from 6 s (50 k-points) to 13 s (72 k-points, spin-polarised) on 4 vCPUs (AMD EPYC), summing to 30 s.", "r²SCAN relaxation (10 atoms, 72 k-points, 6 steps): 18 s on 4 vCPUs (AMD EPYC).", "r²SCAN single point with band energies, 2 runs (10 atoms, 72 k-points): 9 s (bands at 3 k-points) and 16 s (bands at 46 k-points) on 4 vCPUs (AMD EPYC).", "r²SCAN+SOC single point with band energies (10 atoms, 50 k-points, bands at 8 k-points): 21 s on 4 vCPUs (AMD EPYC).", "r²SCAN+SOC single point with band energies (10 atoms, 50 k-points, with a search for the band edges over many further k-points): 11 s on 16 vCPUs (AMD EPYC).", "Together these used 10 vCPU-minutes."]}}